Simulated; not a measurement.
{"formula": "Gd2Ti2O7", "space_group": "Fd-3m", "property": "surface energy and band edges", "of": {"face": "(1 0 0)", "terminations": ["2 O (out of 5 O), with O at 0.48 Å beneath it as cut", "3 O (out of 5 O), with O at 0.48 Å beneath it as cut"]}, "method": {"name": "r²SCAN on a slab", "program": "dft"}, "notes": ["The cut shares one plane's atoms unevenly between the two sides, and a face that ends in a whole plane can have very different values.", "The cut breaks 19.3 Gd–O (2.20 to 2.51 Å) and 7.7 Ti–O (1.96 Å) bonds per nm², for the two new faces together.", "The slab's two sides differ, so its energy and stress are their means, and any pair of numbers is in the order of the terminations.", "The slab is bare and stoichiometric. A learned potential (PET-OMat, with Tb for Gd) chose its cut.", "The remaining notes are on the crystal's structure and ground state.", "In a wide-gap oxide of Ti, V, Nb, Ta, Mo or W, the gap in r²SCAN is typically 0 to 15% below the measured edge of absorption, by our tests.", "r²SCAN can choose the wrong magnetic order, or give one to a crystal that really has none."], "caution": "Some of these results are doubtful; see the notes after them.", "values": {"mean_surface_energy_J_per_m2": null, "ionisation_energy_eV": null, "electron_affinity_eV": null}, "structure": {"origin_choice": 2, "cell": {"a": 10.178}, "sites": [["Gd", "16c", 0, 0, 0], ["Ti", "16d", 0.5, 0.5, 0.5], ["O", "8a", 0.125, 0.125, 0.125], ["O", "48f", 0.4225, 0.125, 0.125]], "relaxed_in": "r²SCAN", "starting_structure": "a calculated one from the Materials Project", "slab": {"atoms": 88, "thickness_A": 20.4, "surface_cell": {"a": 7.2, "b": 7.2, "gamma": 90.0}}}, "ground_state": {"method": "r²SCAN", "program": "dft", "energy_above_hull_meV_per_atom": 0, "magnetic_order": "antiferromagnetic"}, "notes_on_the_results": {"notes": ["As cut, the slab has an electric field inside, from a polar cut or from charge that passes between its sides, and it wasn't relaxed. Another termination of this face needn't have one. Such a field tilts a slab's levels, and makes its energy depend on its thickness. So its figures are unreliable, and none is given as a value.", "The remaining notes are on the crystal's structure and ground state.", "Learned potentials relaxed some other structures of this formula and put them higher, and DFT didn't calculate them, so one may still be lower."], "on_the_method": {"known_error": "None applies, since it gives no value."}}, "run_times": {"this_property": ["The learned potential PET-OMat, first guess at the structure, which DFT may not use (22 atoms): 10 s on 4 vCPUs (AMD EPYC).", "The learned potential PET-OMat, screening and relaxations of candidate slabs, 5 runs: from 2.2 min (at most 96 atoms, 1 face) to 8.7 min (at most 200 atoms, 4 faces) on 16 vCPUs, summing to 20 min.", "r²SCAN single point, 11 runs (spin-polarised): from 1.8 min (66 atoms, 4 k-points, cell with vacuum) to 17 min (66 atoms, 9 k-points, cell with vacuum) on 16 vCPUs (AMD EPYC), summing to 86 min.", "r²SCAN single point, 3 runs (22 atoms, spin-polarised): from 28 s to 59 s (both of those: 45 k-points) on 4 vCPUs (AMD EPYC), summing to 2.0 min.", "r²SCAN single point, 4 runs (spin-polarised, cell with vacuum): from 47 min (176 atoms, 9 k-points) to 3.6 h (110 atoms, 48 k-points) on 32 vCPUs (AMD EPYC), summing to 6.7 h.", "r²SCAN relaxation in a fixed cell, 2 runs (6 k-points, spin-polarised, cell with vacuum): 11 min (66 atoms, 7 steps) and 1.8 h (110 atoms, 13 steps) on 16 vCPUs.", "r²SCAN single point with band energies (110 atoms, 6 k-points, bands at 17 k-points, spin-polarised, cell with vacuum): 28 min on 16 vCPUs (AMD EPYC).", "r²SCAN single point with band energies (22 atoms, 3×3×3 k-mesh, bands at 1 k-point, spin-polarised): 26 s on 4 vCPUs (AMD EPYC).", "HSE06 single point with band energies (22 atoms, 3×3×3 k-mesh, bands at 5 k-points, spin-polarised): 2.9 min on 16 vCPUs (Intel Xeon).", "HSE06 single point (66 atoms, 4 k-points, spin-polarised, cell with vacuum): 54 min on 32 vCPUs (Intel Xeon).", "r²SCAN single point, with its SCF unconverged (176 atoms, 9 k-points, spin-polarised, cell with vacuum): 71 min on 32 vCPUs (AMD EPYC).", "r²SCAN single point, out of memory (176 atoms, 9 k-points, spin-polarised, cell with vacuum): 2 s on 32 vCPUs (AMD EPYC).", "r²SCAN single point, out of memory, 2 runs (176 atoms, 32 k-points, spin-polarised, cell with vacuum): 16 to 26 s each on 16 vCPUs (AMD EPYC).", "Together these used 349 vCPU-hours.", "These runs were for 6 cuts of its faces together."]}}